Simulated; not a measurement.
{"formula": "SrCaZnN2", "space_group": "I4mm", "property": "Seebeck coefficient against doping and temperature", "of": {"carriers": "electrons"}, "method": {"name": "Boltzmann equation at a constant relaxation time, on HSE06's bands with spin–orbit coupling, as our own script fitted them to its levels and r²SCAN's", "program": "The DFT code and BoltzTraP2 26.3.1", "known_error": "In our only tests with gaps over 1 eV in r²SCAN, on three oxides and TiCoSb, whose gaps reach 2.2 eV, it fell short of all 14 measured coefficients, typically by a third."}, "notes": ["BoltzTraP2 interpolated the bands from 219 k-points that symmetry leaves distinct, and misses further points near the edges by about 1 meV.", "Each mass is that of one parabolic band with as many electrons and the same conductivity or Seebeck coefficient.", "The values without an axis are for grains of all orientations side by side.", "While one sign of carrier conducts, the coefficient depends on how the relaxation time changes with energy, and not on its length. The second set of values has scattering in proportion to the density of states, which in doped crystals missed measurements by more, nearly always falling short, and sometimes had the wrong sign.", "Doping only moves the Fermi level in the static crystal's bands, which is crude at 10²¹ per cm³. Phonon drag and polarons are left out, and whether the crystal can be so doped or so heated isn't calculated.", "The remaining notes are on the crystal's structure and ground state.", "The gap in r²SCAN is typically 20 to 30% too narrow, by our tests."], "caution": "Some of these results are doubtful; see the notes after them.", "structure": {"cell": {"a": 3.733, "c": 12.611}, "sites": [["Sr", "2a", 0, 0, 0], ["Ca", "2a", 0, 0, 0.322], ["Zn", "2a", 0, 0, 0.658], ["N", "2a", 0, 0, 0.5134], ["N", "2a", 0, 0, 0.802]], "relaxed_in": "r²SCAN", "starting_structure": "a calculated one from the Open Quantum Materials Database"}, "values": {"net_doping_per_cm3": [1e+18, 1e+19, 1e+20, 1e+21], "seebeck_coefficient_microvolt_per_K": {"300 K": [-401, -222, -145, -89], "600 K": [-636, -442, -277, -151], "900 K": [-749, -552, -362, -196]}, "seebeck_coefficient_with_scattering_by_density_of_states_microvolt_per_K": {"300 K": [-323, -141, 0, -3], "600 K": [-468, -273, -96, 0], "900 K": [-565, -368, -178, -42]}, "seebeck_coefficient_by_axis_microvolt_per_K": {"a": {"300 K": [-412, -238, -186, -96], "600 K": [-670, -476, -305, -150], "900 K": [-757, -560, -366, -185]}, "c": {"300 K": [-392, -209, -101, -67], "600 K": [-590, -396, -234, -153], "900 K": [-736, -539, -354, -219]}}, "conductivity_over_relaxation_time_1e18_per_ohm_m_s": {"300 K": [0.068, 0.64, 4.3, 24], "600 K": [0.036, 0.35, 3.1, 23], "900 K": [0.026, 0.26, 2.5, 22]}, "conductivity_over_relaxation_time_by_axis_1e18_per_ohm_m_s": {"a": {"300 K": [0.046, 0.43, 3.4, 27], "600 K": [0.031, 0.3, 2.9, 25], "900 K": [0.025, 0.25, 2.4, 22]}, "c": {"300 K": [0.11, 1.1, 6.2, 19], "600 K": [0.046, 0.45, 3.6, 20], "900 K": [0.029, 0.29, 2.7, 22]}}, "undoped_seebeck_coefficient_microvolt_per_K": {"900 K": -75}, "undoped_seebeck_coefficient_with_scattering_by_density_of_states_microvolt_per_K": {"900 K": -599}, "undoped_seebeck_coefficient_by_axis_microvolt_per_K": {"a": {"900 K": 176}, "c": {"900 K": -1069}}, "undoped_conductivity_over_relaxation_time_1e18_per_ohm_m_s": {"900 K": 0.00029}, "undoped_conductivity_over_relaxation_time_by_axis_1e18_per_ohm_m_s": {"a": {"900 K": 0.00034}, "c": {"900 K": 0.00017}}, "undoped_carriers_of_each_sign_per_cm3": {"900 K": 5900000000000000.0}, "fermi_level_above_the_conduction_band_bottom_eV": {"300 K": [-0.05, 0.02, 0.11, 0.22], "600 K": [-0.21, -0.09, 0.04, 0.19], "900 K": [-0.41, -0.23, -0.05, 0.16]}, "conductivity_mass_in_electron_masses": {"300 K": [0.42, 0.44, 0.65, 1.2], "600 K": [0.78, 0.8, 0.9, 1.2], "900 K": [1.1, 1.1, 1.1, 1.3]}, "seebeck_mass_in_electron_masses": {"300 K": [0.49, 0.54, 1.2, 3.1], "600 K": [1.5, 1.6, 2.0, 3.1], "900 K": [2.4, 2.4, 2.6, 3.1]}, "highest_power_factor_over_relaxation_time_1e10_W_per_m_K2_s": {"300 K": 20, "600 K": 53, "900 K": 84}, "doping_at_that_power_factor_per_cm3": {"300 K": 7e+20, "600 K": 1e+21, "900 K": 1e+21}, "seebeck_coefficient_at_that_power_factor_microvolt_per_K": {"300 K": -104, "600 K": -151, "900 K": -196}, "gap_of_these_bands_eV": 1.68}, "ground_state": {"method": "r²SCAN", "program": "dft", "energy_above_hull_meV_per_atom": 33, "magnetic_order": "none"}, "notes_on_the_results": {"notes": ["The bands are r²SCAN's, corrected by a fit to HSE06's own levels at 62 k-points. Near the edges the fit misses a point that is left out of it by about 1 meV, on average.", "The bands have a gap of 1.68 eV, against a gap of 1.14 eV in r²SCAN with spin–orbit coupling.", "Within 0.3 eV of their bottom, the conduction bands have minima at Γ (one valley), at a point near k = (0.49, 0, 0.01) (4 valleys, 0.15 eV higher) and at the zone-boundary point k = (0.5, 0.5, 0) (2 valleys, 0.28 eV higher). Here k is in the reciprocal axes of the conventional cell. Valleys with a barrier of under 15 meV between them count as one.", "The undoped values hang on the gap, and the coefficient above all on the assumption that electrons and holes have the same relaxation time. At 900 K they hold only for a perfect crystal, since a real one's defects can outnumber so few carriers. At 900 K the coefficient can be tens of μV/K off, since the sums count no state over 18 kT from the Fermi level. At 300 and 600 K the gap is too wide for the sums to give them.", "The highest power factor is sought among the dopings of 10¹⁷ to 10²¹ per cm³ that give the coefficient the carriers' own sign, and leave the Fermi level within 0.5 eV of the gap. At 600 and 900 K it is still rising at one of those limits."]}, "run_times": {"this_property": ["r²SCAN+SOC single point with band energies, 2 runs (5 atoms, 100 k-points): 17 s (bands at 14 k-points) and 31 s (bands at 48 k-points) on 4 vCPUs (Intel Xeon).", "r²SCAN+SOC single point with band energies, 2 runs (5 atoms, 100 k-points): 5 s (bands at 101 k-points) and 30 s (bands at 173 k-points) on 16 vCPUs.", "Gaussian-process model of a hybrid's correction to the bands, 3 runs: 1 to 2 s each on 4 vCPUs (AMD EPYC), summing to 4 s.", "HSE06+SOC single point with band energies, 2 runs (5 atoms, 72 k-points, light settings): 57 s (bands at 28 k-points) and 70 s (bands at 20 k-points) on 16 vCPUs.", "BoltzTraP2, band interpolation and Boltzmann transport (5 atoms, 12 bands, 219 irreducible k-points): 6 s on 4 vCPUs (AMD EPYC).", "BoltzTraP2, band interpolation and search for valleys (5 atoms, 12 bands, 219 irreducible k-points): 4 s on 4 vCPUs (AMD EPYC).", "Together these used 47 vCPU-minutes."]}}